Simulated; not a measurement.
{"formula": "MnNi5", "space_group": "P-62m", "property": "magnetic moments under pressure", "method": {"name": "r²SCAN, from cells of slightly less and more volume with the shape and atoms relaxed, at 0 K", "program": "dft", "known_error": "In our tests of r²SCAN on three strongly magnetic metals, the net moment's fall with pressure was within 12% of the measured one in two of them, but three times too small in YFe₂, and in 29 crystals whose d ln m/d ln V was 1 or more, another meta-GGA found no magnetic order in half, and typically differed by a factor of two in the rest."}, "notes": ["The remaining notes are on the crystal's structure and ground state.", "r²SCAN can give a metal moments that are too large, or that the real one lacks, and can choose the wrong order."], "caution": "The crystal's structure or ground state is in some doubt; see the notes after the results.", "structure": {"cell": {"a": 4.34, "c": 4.039}, "sites": [["Mn", "1a", 0, 0, 0], ["Ni", "2c", "1/3", "2/3", 0], ["Ni", "3g", 0.3466, 0, 0.5]], "relaxed_in": "r²SCAN", "starting_structure": "a calculated one from the Alexandria database"}, "values": {"log_moment_slope_with_log_volume": 0.68, "hydrostatic_bulk_modulus_GPa": 191}, "ground_state": {"method": "r²SCAN", "program": "dft", "energy_above_hull_meV_per_atom": 61, "magnetic_order": "ferromagnetic"}, "notes_on_the_results": {"notes": ["With 2% less and more volume (steps of 0.02 in ln V), and the shape and atoms relaxed, in the same magnetic order, the pressure changes by +4.01 and −3.63 GPa, which is a bulk modulus of 191 GPa. Each 1% of volume changes a by 0.35% and c by 0.29%.", "The integral of the spin density's size, which is 1.33 μB per atom, changes by −1.34% when squeezed and by +1.38% when stretched, so d ln m/d ln V is 0.68. The net moment changes by −0.087 and +0.090 μB per formula unit.", "The remaining notes are on the crystal's structure and ground state.", "Another structure of this formula, one from Alexandria in space group Cmmm, lies 55 meV per atom below the crystal."]}, "run_times": {"this_property": ["r²SCAN relaxation in a fixed cell, 5 runs (6 atoms, 12×12×12 k-mesh, spin-polarised): from 12 s (2 steps) to 27 s (3 steps) on 16 vCPUs (AMD EPYC), summing to 94 s."]}}